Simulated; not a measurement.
{"material": "LaScO₃/Ba₀.₅Sr₀.₅TiO₃ on LaGa₀.₅Sc₀.₅O₃(001)", "family": "junctions of perovskite oxides", "design": {"substrate": "LaGa0.5Sc0.5O3", "face": "001", "first": "LaScO3", "second": "Ba0.5Sr0.5TiO3"}, "junction": "LaScO₃/Ba₀.₅Sr₀.₅TiO₃ on LaGa₀.₅Sc₀.₅O₃(001)", "structure": "perovskite", "substrate": "LaGa₀.₅Sc₀.₅O₃", "face": "(001)", "method": {"program": "dft", "version": "0.2.0 for most permittivities and relaxations of superlattices", "settings": "PAW at 520 eV. Each layer is relaxed in r²SCAN as a strained bulk crystal. Its band edges are those of a dielectric-dependent hybrid, which is PBE0 with its share of exact exchange set once to the inverse of the layer's electronic permittivity in r²SCAN. r²SCAN adds the shifts from a finer k-mesh and from spin–orbit coupling. The potentials at the atoms of an r²SCAN superlattice line up the two layers, whose middles are held while the interfaces relax, and the barriers are the mean of its two interfaces'."}, "check_against_measurements": {"summary": "The barrier for holes was compared with five measured junctions (Schafranek et al., 2011; Treske et al., 2015; Baniecki et al., 2017; Kim et al., 2019; Hoffmann et al., 2026), which are too few for a verdict. Two of the five are photoemission values that their authors think 0.3 and 0.4 eV too small, and two more junctions were left out since laboratories disagree. Its mean error was 0.58 eV in a value, more than the measured values' mean size of 0.34 eV, and 0.43 eV in a change between two junctions, which beats predicting no change (0.73 eV) only through one of the five. Two barriers calculated as 1.1 eV were measured as 0.16 and 0.30 eV, and one calculated as −0.54 eV as 0.15 eV. HSE06, which hadn't been chosen beforehand, did better on the same five, with 0.37 eV in a value and 0.16 eV in a change. The barrier for electrons did worse than predicting no change, with a mean error of 1.2 eV on six junctions, whose values were derived from valence offsets and gaps, or from tunnelling fits that their authors call underestimates (Kim et al., 2017 and 2019; Cho et al., 2021). Alloys and the gaps are unchecked.", "properties": {"barrier for holes": {"bar": "missed, with too few cases, an error in a change of 0.43 eV, against a bar of 0.35 and 0.73 for predicting no change, and an error in a value of 0.58 eV, against a bar of 0.17", "least_change_taken_as_resolved": "0.75 eV"}}, "failed": {"barrier for electrons": "an error in a change of 0.83 eV, against a bar of 0.13 and 0.27 for predicting no change"}}, "warnings": "An alloy is one small ordered cell, the interfaces are undoped, and the atoms don't vibrate. Whether a layer could be grown, or would relax its strain, separate or take another structure, is untested. Each bulk layer keeps a centre of inversion, so a ferroelectric is calculated unpolarised. The superlattice's free planes can polarise. In five junctions with a titanate, barring their moves in the plane changed the r²SCAN line-up by up to 0.05 eV. Relaxed in the DFT code's r²SCAN, eleven alloys' lattice constants lay from 0.1% below to 0.8% above the interpolated ones, so an alloy's strains can be out by that much. Two B cations in equal amounts are in rock-salt order, whose gap may be far from a random alloy's. The layers share an AO plane at one interface and a BO₂ plane at the other, and the barriers are the mean of the two. Those planes leave no charge even where the cations' valences differ, so any electron gas is left out.", "definitions": "The barrier for electrons is the second layer's conduction edge less the first's, and that for holes is the first's valence edge less the second's. Of the four methods, the last is the result, and the only one that the check against measurements speaks of. The substrate only sets the lattice in the plane. Strain is positive under tension, against a lattice that in an alloy is interpolated linearly between calculated ones.", "barriers_from_the_first_layer_into_the_second_eV": {"r²SCAN": {"electrons": -2.251, "holes": -0.06}, "HSE06": {"electrons": -2.515, "holes": -0.066}, "dielectric-dependent hybrid": {"electrons": -2.628, "holes": -0.313}, "that hybrid with spin–orbit coupling": {"electrons": -2.641, "holes": -0.312}}, "calculated_alignment": "straddling (type I)", "layers": [{"material": "LaScO₃", "is_an_ordered_model_of_an_alloy": false, "strains_along_the_cell_vectors_in_the_plane_percent": [-1.95, -1.95], "principal_strains_in_the_plane_percent": [-1.95, -1.95], "strain_along_the_growth_percent": 1.59, "mean_bonds_A": {"Sc–O": 2.087}, "mean_B_O_B_angles_degrees": {"in the plane": 148.4, "across the plane": 150.3}, "electronic_permittivity_r2scan": 4.65, "share_of_exact_exchange": 0.215, "orbitals_of_the_edges_r2scan": {"valence": {"O 2p": 0.959, "La 5p": 0.011, "La 5d": 0.019, "La 4f": 0.006}, "conduction": {"O 2p": 0.026, "Sc 3d": 0.632, "La 5d": 0.111, "La 4f": 0.23}}, "gap_eV": {"r²SCAN": 4.486, "HSE06": 5.819, "dielectric-dependent hybrid": 6.206, "that hybrid with spin–orbit coupling": 6.206}, "structure_before_relaxing_A": {"symbols": ["O", "O", "O", "O", "O", "O", "O", "O", "O", "O", "O", "O", "Sc", "Sc", "Sc", "Sc", "La", "La", "La", "La"], "cell": [[5.621, 0.0, 0.0], [0.0, 5.621, 0.0], [0.0, 0.0, 8.203538]], "positions": [[1.264725, 1.545775, -0.205106], [4.075225, 1.264725, 0.205106], [1.545775, 4.356275, -0.205106], [4.356275, 4.075225, 0.205106], [0.281026, 0.0, 2.050884], [2.529474, 2.8105, 2.050884], [1.264725, 1.545775, 4.306875], [4.075225, 1.264725, 3.896663], [1.545775, 4.356275, 4.306875], [4.356275, 4.075225, 3.896663], [-0.281026, 0.0, 6.152653], [3.091526, 2.8105, 6.152653], [0.0, 0.0, 0.0], [2.8105, 2.8105, 0.0], [0.0, 0.0, 4.101769], [2.8105, 2.8105, 4.101769], [2.8105, 0.0, 2.050884], [0.0, 2.8105, 2.050884], [2.8105, 0.0, 6.152653], [0.0, 2.8105, 6.152653]]}, "structure_after_relaxing_A": {"symbols": ["O", "O", "O", "O", "O", "O", "O", "O", "O", "O", "O", "O", "Sc", "Sc", "Sc", "Sc", "La", "La", "La", "La"], "cell": [[5.621, 0.0, 0.0], [0.0, 5.621, 0.0], [0.0, 0.0, 8.235703]], "positions": [[1.14694, 1.667003, 7.80978], [3.95744, 1.143497, 0.425923], [1.66356, 4.477503, 7.80978], [4.47406, 3.953997, 0.425923], [0.52674, 0.145573, 2.058926], [2.28376, 2.956073, 2.058926], [1.14694, 1.667003, 4.543774], [3.95744, 1.143497, 3.691928], [1.66356, 4.477503, 4.543774], [4.47406, 3.953997, 3.691928], [5.09426, -0.145573, 6.176777], [3.33724, 2.664927, 6.176777], [-0.0, 0.0, 0.0], [2.8105, 2.8105, 0.0], [0.0, 0.0, 4.117851], [2.8105, 2.8105, 4.117851], [2.871303, -0.214244, 2.058926], [-0.060803, 2.596256, 2.058926], [2.749697, 0.214244, 6.176777], [0.060803, 3.024744, 6.176777]]}}, {"material": "Ba₀.₅Sr₀.₅TiO₃", "is_an_ordered_model_of_an_alloy": true, "strains_along_the_cell_vectors_in_the_plane_percent": [0.63, 0.63], "principal_strains_in_the_plane_percent": [0.63, 0.63], "strain_along_the_growth_percent": -0.44, "mean_bonds_A": {"Ti–O": 1.98}, "mean_B_O_B_angles_degrees": {"in the plane": 178.2, "across the plane": 179.9}, "electronic_permittivity_r2scan": 5.86, "share_of_exact_exchange": 0.171, "orbitals_of_the_edges_r2scan": {"valence": {"O 2p": 1.0}, "conduction": {"Ti 3d": 0.999}}, "gap_eV": {"r²SCAN": 2.175, "HSE06": 3.238, "dielectric-dependent hybrid": 3.265, "that hybrid with spin–orbit coupling": 3.253}, "structure_before_relaxing_A": {"symbols": ["O", "O", "O", "O", "O", "O", "O", "O", "O", "O", "O", "O", "Ti", "Ti", "Ti", "Ti", "Ba", "Sr", "Ba", "Sr"], "cell": [[5.621, 0.0, 0.0], [0.0, 5.621, 0.0], [0.0, 0.0, 7.870449]], "positions": [[1.264725, 1.545775, -0.196756], [4.075225, 1.264725, 0.196756], [1.545775, 4.356275, -0.196756], [4.356275, 4.075225, 0.196756], [0.281057, 0.0, 1.967612], [2.529443, 2.8105, 1.967612], [1.264725, 1.545775, 4.131981], [4.075225, 1.264725, 3.738468], [1.545775, 4.356275, 4.131981], [4.356275, 4.075225, 3.738468], [-0.281057, 0.0, 5.902837], [3.091557, 2.8105, 5.902837], [0.0, 0.0, 0.0], [2.8105, 2.8105, 0.0], [0.0, 0.0, 3.935224], [2.8105, 2.8105, 3.935224], [2.8105, 0.0, 1.967612], [0.0, 2.8105, 1.967612], [2.8105, 0.0, 5.902837], [0.0, 2.8105, 5.902837]]}, "structure_after_relaxing_A": {"symbols": ["O", "O", "O", "O", "O", "O", "O", "O", "O", "O", "O", "O", "Ti", "Ti", "Ti", "Ti", "Ba", "Sr", "Ba", "Sr"], "cell": [[5.621, 0.0, 0.0], [0.0, 5.621, 0.0], [0.0, 0.0, 7.864971]], "positions": [[1.383555, 1.426952, 7.863678], [4.23811, 1.427601, 0.001866], [1.38289, 4.193399, 7.863105], [4.237445, 4.194048, 0.001293], [0.002159, -0.000155, 1.966243], [2.807656, 2.810955, 1.966243], [1.383555, 1.426952, 3.933778], [4.23811, 1.427601, 3.93062], [1.38289, 4.193399, 3.934351], [4.237445, 4.194048, 3.931193], [5.618841, 0.000155, 5.898728], [2.813344, 2.810045, 5.898728], [-0.0, 0.0, 0.0], [2.8105, 2.8105, 0.0], [-0.0, 0.0, 3.932485], [2.8105, 2.8105, 3.932485], [2.810647, -0.000133, 1.966243], [0.000428, 2.810841, 1.966243], [2.810353, 0.000133, 5.898728], [-0.000428, 2.810159, 5.898728]]}}], "superlattice": {"thicknesses_A": {"Ba₀.₅Sr₀.₅TiO₃": 21.6, "LaScO₃": 26.8}, "atoms_held": [1, 3, 6, 8, 11, 14, 17, 20, 23, 26, 29, 31, 34, 36, 39, 42, 45, 48, 51, 53, 56, 59, 63, 66, 70, 73, 76, 79, 82, 85, 89, 92, 95, 98, 102, 105, 108, 111, 115, 118], "structure_before_relaxing_A": {"symbols": ["O", "O", "O", "O", "O", "O", "O", "O", "O", "O", "O", "O", "O", "O", "O", "O", "O", "O", "O", "O", "O", "O", "O", "O", "O", "O", "O", "O", "O", "O", "O", "O", "O", "Ti", "Ti", "Ti", "Ti", "Ti", "Ti", "Ti", "Ti", "Ti", "Ti", "Ti", "Ba", "Ba", "Ba", "Sr", "Sr", "Sr", "Ba", "Ba", "Sr", "Sr", "Sr", "O", "O", "O", "O", "O", "O", "O", "O", "O", "O", "O", "O", "O", "O", "O", "O", "O", "O", "O", "O", "O", "O", "O", "O", "O", "O", "O", "O", "O", "O", "O", "O", "O", "O", "O", "O", "O", "O", "O", "Sc", "Sc", "Sc", "Sc", "Sc", "Sc", "Sc", "Sc", "Sc", "Sc", "Sc", "Sc", "Sc", "La", "La", "La", "La", "La", "La", "La", "La", "La", "La", "La", "La", "La"], "cell": [[5.621, 0.0, 0.0], [0.0, 5.621, 0.0], [0.0, 0.0, 48.394705]], "positions": [[1.383555, 1.426952, 48.393412], [1.383555, 1.426952, 7.863678], [1.383555, 1.426952, 15.728649], [4.23811, 1.427601, 7.866837], [4.23811, 1.427601, 15.731808], [1.38289, 4.193399, 48.392839], [1.38289, 4.193399, 7.863105], [1.38289, 4.193399, 15.728076], [4.237445, 4.194048, 7.866264], [4.237445, 4.194048, 15.731235], [0.002159, 5.620845, 1.966243], [0.002159, 5.620845, 9.831214], [0.002159, 5.620845, 17.696185], [2.807656, 2.810955, 1.966243], [2.807656, 2.810955, 9.831214], [2.807656, 2.810955, 17.696185], [1.383555, 1.426952, 3.933778], [1.383555, 1.426952, 11.798749], [1.383555, 1.426952, 19.66372], [4.23811, 1.427601, 3.93062], [4.23811, 1.427601, 11.795591], [4.23811, 1.427601, 19.660562], [1.38289, 4.193399, 3.934351], [1.38289, 4.193399, 11.799322], [1.38289, 4.193399, 19.664293], [4.237445, 4.194048, 3.931193], [4.237445, 4.194048, 11.796164], [4.237445, 4.194048, 19.661135], [5.618841, 0.000155, 5.898728], [5.618841, 0.000155, 13.763699], [2.813344, 2.810045, 5.898728], [2.813344, 2.810045, 13.763699], [2.813344, 2.810045, 21.62867], [0.0, 0.0, 0.0], [0.0, 0.0, 7.864971], [0.0, 0.0, 15.729942], [2.8105, 2.8105, 7.864971], [2.8105, 2.8105, 15.729942], [0.0, 0.0, 3.932485], [0.0, 0.0, 11.797456], [0.0, 0.0, 19.662427], [2.8105, 2.8105, 3.932485], [2.8105, 2.8105, 11.797456], [2.8105, 2.8105, 19.662427], [2.810647, 5.620867, 1.966243], [2.810647, 5.620867, 9.831214], [2.810647, 5.620867, 17.696185], [0.000428, 2.810841, 1.966243], [0.000428, 2.810841, 9.831214], [0.000428, 2.810841, 17.696185], [2.810353, 0.000133, 5.898728], [2.810353, 0.000133, 13.763699], [5.620572, 2.810159, 5.898728], [5.620572, 2.810159, 13.763699], [5.620572, 2.810159, 21.62867], [1.14694, 1.667003, 23.261673], [1.14694, 1.667003, 31.497376], [1.14694, 1.667003, 39.733079], [3.95744, 1.143497, 24.113519], [3.95744, 1.143497, 32.349222], [3.95744, 1.143497, 40.584925], [3.95744, 1.143497, 0.425923], [1.66356, 4.477503, 23.261673], [1.66356, 4.477503, 31.497376], [1.66356, 4.477503, 39.733079], [4.47406, 3.953997, 24.113519], [4.47406, 3.953997, 32.349222], [4.47406, 3.953997, 40.584925], [4.47406, 3.953997, 0.425923], [0.52674, 0.145573, 25.746522], [0.52674, 0.145573, 33.982225], [0.52674, 0.145573, 42.217928], [2.28376, 2.956073, 25.746522], [2.28376, 2.956073, 33.982225], [2.28376, 2.956073, 42.217928], [1.14694, 1.667003, 28.23137], [1.14694, 1.667003, 36.467073], [1.14694, 1.667003, 44.702776], [3.95744, 1.143497, 27.379524], [3.95744, 1.143497, 35.615227], [3.95744, 1.143497, 43.85093], [1.66356, 4.477503, 28.23137], [1.66356, 4.477503, 36.467073], [1.66356, 4.477503, 44.702776], [4.47406, 3.953997, 27.379524], [4.47406, 3.953997, 35.615227], [4.47406, 3.953997, 43.85093], [5.09426, 5.475427, 21.62867], [5.09426, 5.475427, 29.864373], [5.09426, 5.475427, 38.100076], [5.09426, 5.475427, 46.335779], [3.33724, 2.664927, 29.864373], [3.33724, 2.664927, 38.100076], [3.33724, 2.664927, 46.335779], [0.0, 0.0, 23.687596], [0.0, 0.0, 31.923299], [0.0, 0.0, 40.159002], [2.8105, 2.8105, 23.687596], [2.8105, 2.8105, 31.923299], [2.8105, 2.8105, 40.159002], [2.8105, 2.8105, 0.0], [0.0, 0.0, 27.805447], [0.0, 0.0, 36.04115], [0.0, 0.0, 44.276853], [2.8105, 2.8105, 27.805447], [2.8105, 2.8105, 36.04115], [2.8105, 2.8105, 44.276853], [2.871303, 5.406756, 25.746522], [2.871303, 5.406756, 33.982225], [2.871303, 5.406756, 42.217928], [5.560197, 2.596256, 25.746522], [5.560197, 2.596256, 33.982225], [5.560197, 2.596256, 42.217928], [2.749697, 0.214244, 21.62867], [2.749697, 0.214244, 29.864373], [2.749697, 0.214244, 38.100076], [2.749697, 0.214244, 46.335779], [0.060803, 3.024744, 29.864373], [0.060803, 3.024744, 38.100076], [0.060803, 3.024744, 46.335779]]}, "structure_after_relaxing_A": {"symbols": ["O", "O", "O", "O", "O", "O", "O", "O", "O", "O", "O", "O", "O", "O", "O", "O", "O", "O", "O", "O", "O", "O", "O", "O", "O", "O", "O", "O", "O", "O", "O", "O", "O", "Ti", "Ti", "Ti", "Ti", "Ti", "Ti", "Ti", "Ti", "Ti", "Ti", "Ti", "Ba", "Ba", "Ba", "Sr", "Sr", "Sr", "Ba", "Ba", "Sr", "Sr", "Sr", "O", "O", "O", "O", "O", "O", "O", "O", "O", "O", "O", "O", "O", "O", "O", "O", "O", "O", "O", "O", "O", "O", "O", "O", "O", "O", "O", "O", "O", "O", "O", "O", "O", "O", "O", "O", "O", "O", "O", "Sc", "Sc", "Sc", "Sc", "Sc", "Sc", "Sc", "Sc", "Sc", "Sc", "Sc", "Sc", "Sc", "La", "La", "La", "La", "La", "La", "La", "La", "La", "La", "La", "La", "La"], "cell": [[5.621, 0.0, 0.0], [0.0, 5.621, 0.0], [0.0, 0.0, 48.394705]], "positions": [[1.262639, 1.49477, 48.00805], [1.383555, 1.426952, 7.863678], [1.335687, 1.412638, 15.70684], [4.23811, 1.427601, 7.866837], [4.197616, 1.441302, 15.775498], [1.532772, 4.417108, 47.977429], [1.38289, 4.193399, 7.863105], [1.334617, 4.195793, 15.701054], [4.237445, 4.194048, 7.866264], [4.184999, 4.182713, 15.773567], [0.134653, 5.639245, 1.924691], [0.002159, 5.620845, 9.831214], [0.0773, 5.595435, 17.710838], [2.642543, 2.791588, 2.010233], [2.807656, 2.810955, 9.831214], [2.665334, 2.807017, 17.709342], [1.3742, 1.37619, 3.990256], [1.383555, 1.426952, 11.798749], [1.388877, 1.384655, 19.867733], [4.255727, 1.389789, 3.88047], [4.23811, 1.427601, 11.795591], [4.237483, 1.375517, 19.551786], [1.365178, 4.152816, 3.982615], [1.38289, 4.193399, 11.799322], [1.503745, 4.245656, 19.883592], [4.208767, 4.161747, 3.870701], [4.237445, 4.194048, 11.796164], [4.274282, 4.144352, 19.544559], [5.59284, -0.022072, 5.897299], [5.618841, 0.000155, 13.763699], [2.837684, 2.80125, 5.910853], [2.813344, 2.810045, 13.763699], [3.12081, 2.702045, 21.580071], [-0.046643, 0.027548, -0.054662], [0.0, 0.0, 7.864971], [0.082082, 0.016367, 15.740498], [2.8105, 2.8105, 7.864971], [2.877473, 2.827624, 15.744826], [0.01601, 0.091558, 3.931594], [0.0, 0.0, 11.797456], [-0.027252, 0.116584, 19.703014], [2.786155, 2.896258, 3.916212], [2.8105, 2.8105, 11.797456], [2.868873, 2.937356, 19.704985], [2.820157, 5.630538, 1.953875], [2.810647, 5.620867, 9.831214], [2.817749, 5.648921, 17.700947], [-0.009222, 2.828811, 2.040703], [0.000428, 2.810841, 9.831214], [0.032445, 2.851425, 17.663248], [2.814291, 0.015093, 5.905334], [2.810353, 0.000133, 13.763699], [5.610688, 2.843097, 5.923916], [5.620572, 2.810159, 13.763699], [5.65531, 2.944716, 21.630186], [1.16778, 1.647514, 23.358552], [1.14694, 1.667003, 31.497376], [1.148734, 1.665857, 39.729772], [3.947335, 1.102086, 23.98736], [3.95744, 1.143497, 32.349222], [3.95985, 1.145941, 40.589162], [4.16941, 1.242612, 0.023291], [1.758053, 4.535517, 23.32244], [1.66356, 4.477503, 31.497376], [1.663233, 4.477701, 39.732872], [4.50353, 3.928199, 24.064962], [4.47406, 3.953997, 32.349222], [4.473834, 3.956104, 40.589902], [4.485529, 4.077366, 0.106167], [0.515043, 0.124031, 25.743547], [0.52674, 0.145573, 33.982225], [0.52376, 0.149957, 42.21532], [2.307425, 2.953831, 25.740668], [2.28376, 2.956073, 33.982225], [2.284817, 2.95311, 42.207688], [1.156587, 1.661106, 28.223027], [1.14694, 1.667003, 36.467073], [1.123989, 1.686303, 44.692885], [3.964, 1.14058, 27.352236], [3.95744, 1.143497, 35.615227], [3.939261, 1.119711, 43.885667], [1.66834, 4.471548, 28.228097], [1.66356, 4.477503, 36.467073], [1.695371, 4.508118, 44.66169], [4.485182, 3.946098, 27.363938], [4.47406, 3.953997, 35.615227], [4.491741, 3.939179, 43.873257], [5.265898, 5.552614, 21.583842], [5.094536, 5.473507, 29.859521], [5.09426, 5.475427, 38.100076], [5.192149, 5.503473, 46.34025], [3.343219, 2.660889, 29.860347], [3.33724, 2.664927, 38.100076], [3.26964, 2.716375, 46.286782], [0.049066, -0.021904, 23.69361], [0.0, 0.0, 31.923299], [-0.000254, 0.001163, 40.156068], [2.790268, 2.800562, 23.697172], [2.8105, 2.8105, 31.923299], [2.811576, 2.810791, 40.154752], [2.844482, 2.856137, -0.065307], [0.001983, -0.00486, 27.79807], [0.0, 0.0, 36.04115], [0.018195, -0.006363, 44.267108], [2.823918, 2.80921, 27.800198], [2.8105, 2.8105, 36.04115], [2.794217, 2.809372, 44.260245], [2.8823, 5.407324, 25.709705], [2.871303, 5.406756, 33.982225], [2.872687, 5.405009, 42.220289], [5.578359, 2.590667, 25.715675], [5.560197, 2.596256, 33.982225], [5.559474, 2.595638, 42.222117], [2.796516, 0.184312, 21.684299], [2.748886, 0.211398, 29.858929], [2.749697, 0.214244, 38.100076], [2.774542, 0.189568, 46.320023], [0.068105, 3.022018, 29.85481], [0.060803, 3.024744, 38.100076], [0.024159, 2.980565, 46.375944]]}}, "run_times": ["r²SCAN relaxation of a strained layer in the DFT code, 4 runs (20 atoms): 27 to 41 s each on 16 vCPUs (AMD EPYC).", "r²SCAN bands and permittivity of a strained layer in the DFT code, 2 runs (20 atoms): 114 to 170 s each on 16 vCPUs (Intel Xeon).", "r²SCAN, HSE06, dielectric-dependent hybrid and spin–orbit levels of a strained layer in the DFT code, 2 runs (20 atoms): 184 to 209 s each on 16 vCPUs (AMD EPYC, Intel Xeon).", "r²SCAN relaxation of the superlattice (120 atoms): 669 s on 16 vCPUs (Intel Xeon)."]}